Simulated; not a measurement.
{"formula": "AlN", "space_group": "P6_3mc", "property": "the elastic constants, and the bulk, shear and Young's moduli", "method": {"name": "small strains, starting from the crystal as relaxed in rev-vdW-DF2", "program": "VASP 6.6.1", "run_in": "rev-vdW-DF2", "as_run": ["VASP strained the relaxed crystal, in rev-vdW-DF2."], "in_general": "The cell is strained slightly along each independent direction, its atoms are relaxed, and the elastic constants are read from the stresses, in the ground state's own method and magnetic order. The moduli are Hill's means for a dense polycrystal at 0 K. They say how a perfect crystal gives at first, and nothing of when it yields or breaks. Our DFT code, VASP or ABINIT gives the forces and stresses, and our own scripts fit the constants to them. Outside our DFT code they also relax the atoms, and they correct VASP's stress for its cutoff."}, "notes": ["VASP strained the relaxed crystal, in rev-vdW-DF2."], "values": {"bulk_modulus_in_GPa": 198, "shear_modulus_in_GPa": 122, "Young's_modulus_in_GPa": 304}, "structure": {"cell": {"a": 3.121, "c": 5.006}, "sites": [["Al", "2b", "1/3", "2/3", 0], ["N", "2b", "1/3", "2/3", 0.3814]], "relaxed_in": "rev-vdW-DF2", "starting_structure": "a measured one from the Crystallography Open Database"}, "notes_on_the_results": {"notes": ["Elastic constants in GPa (atoms relaxed under strains of about 1%, x along a and y in the plane of a and b): C₁₁ = 380, C₁₂ = 131, C₁₃ = 99.5, C₃₃ = 361, C₄₄ = 113.", "A polycrystal, by Hill's mean: bulk modulus 198 GPa, shear modulus 122 GPa, Young's modulus 304 GPa, Poisson's ratio 0.24."]}, "run_times": {"this_calculation": ["The learned potential PET-OMat, finite-difference Hessian to precondition DFT's relaxation, 4 runs (4 atoms): 9 s each on 4 vCPUs (AMD EPYC), summing to 36 s.", "VASP, rev-vdW-DF2 relaxation in a fixed cell for the elastic constants, 4 runs (4 atoms, 486 k-points): from 33 s to 2.0 min (both of those: 3 steps) on 16 vCPUs, summing to 4.1 min.", "Together these used 68 vCPU-minutes."]}}